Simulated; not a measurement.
{"formula": "PaOBr2", "space_group": "R3m", "property": "Bader charges", "method": {"name": "r²SCAN+rVV10, with Bader's analysis of the density", "program": "our DFT code", "known_error": "In our tests on over 100 crystals, our DFT code's and VASP's mean charges of an element differed by 0.01 e in the median, and by about 0.3 e at most, in perchlorates, where our DFT code's match a calculation with all the electrons."}, "notes": ["A Bader charge is not an oxidation state: in a salt it's usually smaller, and in an alloy it also counts how the atoms share the space.", "Our own script averages the atoms' charges, and gives any maximum of the density on a bond between two like atoms of a non-metal or metalloid to those atoms.", "Electrons between the atoms, as in an electride, count as an atom's unless the density has a maximum there.", "The values leave out spin–orbit coupling.", "The remaining notes are on the crystal's structure and ground state.", "Few compounds of Pa have been made, so a missing competing phase is likelier than usual.", "A partly filled 5f shell has several states in r²SCAN, and a calculation can end in one that is up to 0.1 eV per atom above the lowest, with another gap and another ranking of the magnetic orders.", "r²SCAN+rVV10 can give a metal moments that are too large, or that the real one lacks, and can choose the wrong order."], "caution": "The crystal's structure or ground state is in some doubt; see the notes after the results.", "structure": {"cell": {"a": 3.834, "c": 22.302}, "sites": [["Pa", "3a", 0, 0, 0], ["O", "3a", 0, 0, 0.3333], ["Br", "3a", 0, 0, 0.5703], ["Br", "3a", 0, 0, 0.763]], "relaxed_in": "r²SCAN+rVV10", "starting_structure": "a calculated one from the Alexandria database"}, "values": {"mean_charges_e": {"Pa": 2.49, "O": -1.27, "Br": -0.61}, "mean_basin_volumes_Å3": {"Pa": 18.0, "O": 11.0, "Br": 32.8}}, "ground_state": {"method": "r²SCAN+rVV10", "program": "our DFT code", "energy_above_hull_meV_per_atom": 0, "magnetic_order": "ferromagnetic", "kind_of_order_is_decided_in_this_method": false}, "notes_on_the_results": {"notes": ["The remaining notes are on the crystal's structure and ground state.", "The ground state's moments on protactinium are the spins alone, without the orbital moments that spin–orbit coupling brings. The real moments on protactinium, and their order, may be quite different, or they may vanish.", "The magnetic order is undecided, since the lowest states are too close to rank with confidence.", "r²SCAN puts the filled 5f levels of protactinium too high and the empty ones too low, which can close a gap, and then makes its magnetic order unreliable. Such salts are usually insulators, so the real crystal may well have a gap.", "Spin–orbit coupling takes the ground state's density of states at the Fermi level from 0.05 to 0.11 per eV per atom."]}, "run_times": {"this_property": ["Our DFT code, r²SCAN+rVV10 single point with Bader charges (4 atoms, 400 k-points, spin-polarised): 61 s on 4 vCPUs (Intel Xeon)."]}}